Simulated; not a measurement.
{"formula": "Ag2BeSiSe4", "space_group": "I-4", "property": "quasiparticle band gap", "method": {"name": "G₀W₀ from r²SCAN with the DFT code's correction for the incomplete basis, without phonons or spin–orbit coupling, but for the values that name the coupling", "program": "The DFT code, with the basis correction from", "known_error": "In our tests on 29 compounds of Ag, G₀W₀ from r²SCAN with the basis correction and the self-energy's diagonal alone missed 16 measured band gaps by 0.2 eV on average (by 7% in the median) and by 0.4 at worst, and was too wide in 4 and too narrow in 12. It lay from 0.27 eV below to 0.70 eV above the 13 measured optical gaps, which excitons can lower, and differed from them by 9% in the median. Spin–orbit coupling was included in those tests."}, "notes": ["For the gap with spin–orbit coupling, each band edge is moved as the coupling moves it in r²SCAN.", "Coordinates of k are in the reciprocal axes of the conventional cell."], "caution": "Some of these results are doubtful; see the notes after them.", "structure": {"cell": {"a": 5.907, "c": 10.243}, "sites": [["Ag", "2a", 0, 0, 0], ["Ag", "2c", 0, 0.5, 0.25], ["Be", "2b", 0, 0, 0.5], ["Si", "2d", 0, 0.5, 0.75], ["Se", "8g", 0.1946, 0.2484, 0.6219]], "relaxed_in": "r²SCAN", "starting_structure": "a calculated one from the Alexandria database"}, "values": {"band_gap_eV": 2.79, "gap_type": "direct, or nearly so", "valence_top_at": "Γ", "conduction_bottom_at": "Γ", "least_direct_gap_eV": 2.79, "numerical_error_eV": 0.25, "quasiparticle_weight_at_valence_top": 0.78, "quasiparticle_weight_at_conduction_bottom": 0.8, "gap_between_the_same_states_in_r²SCAN_eV": 1.89, "gap_between_the_same_states_with_bare_exchange_eV": 8.6, "band_gap_with_spin_orbit_eV": 2.76, "least_direct_gap_with_spin_orbit_eV": 2.76}, "ground_state": {"method": "r²SCAN", "program": "dft", "energy_above_hull_meV_per_atom": 17, "band_gap_eV": 1.89, "magnetic_order": "none"}, "notes_on_the_results": {"notes": ["Other k-points, in another valley or along a flat band, lie so near an edge in energy that whether the gap is direct is too close to tell. Taken at face value, the valence band is 0.03 eV lower at a point near k = (0.59, 0.03, 0) than at Γ.", "On 32 k-points, with the screening and the empty bands cut off at 100 eV, G₀W₀'s gap is an unconverged 2.53 eV between the final edge states. Extrapolating the mesh, from 16 and 32 points, changes that by +0.03 eV. The DFT code's own correction for the incomplete basis, taken from two further runs on that finer mesh, one without it and one with it and with the program's own choice of bands and screening cutoff, changes it by +0.22 eV. The numerical error is about ±0.25 eV, mostly from the basis. The basis's share of that error isn't measured for this crystal, but is taken as 40% of the correction, and at least 0.25 eV.", "The compact d levels of Ag converge very slowly with the basis in GW, so where they form a band edge, the gap rests on the DFT code's correction for that basis, and may be off by a few tenths of an eV.", "As is usual, this G₀W₀ takes only the self-energy's diagonal, and linearises the quasiparticle equation. The weights Z are from the runs without the basis correction.", "The DFT code gives the quasiparticle levels and their correction for the basis, and our own scripts extrapolate them in k-points and interpolate them onto a denser mesh of k-points."]}, "run_times": {"this_property": ["G₀W₀@r²SCAN quasiparticle energies with their ground state, 2 runs (8 atoms, 460 bands, 100 eV screening cutoff): 16 s (16 k-points) and 30 s (32 k-points) on 4 vCPUs (AMD EPYC).", "r²SCAN single point with band energies, 2 runs (8 atoms, 4×4×4 k-mesh): 8 s (bands at 1 k-point) and 9 s (bands at 6 k-points) on 4 vCPUs (AMD EPYC).", "G₀W₀@r²SCAN quasiparticle energies without the basis correction, with their ground state (8 atoms, 32 k-points, 460 bands, 100 eV screening cutoff): 60 s on 4 vCPUs (Intel Xeon).", "G₀W₀@r²SCAN quasiparticle energies with the basis correction, with their ground state (8 atoms, 32 k-points, 296 bands, 101 eV screening cutoff): 69 s on 4 vCPUs (Intel Xeon).", "r²SCAN+SOC single point with band energies (8 atoms, 4×4×4 k-mesh, with a search for the band edges over many further k-points): 11 s on 16 vCPUs (AMD EPYC).", "Together these used 16 vCPU-minutes."]}}